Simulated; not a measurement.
{"formula": "La4SnBi2Se", "space_group": "P2/m", "property": "band gap", "method": {"name": "HSE06, without phonons or spin–orbit coupling, but for the values that name the coupling", "program": "dft", "known_error": "In our tests HSE06 closed several narrow gaps, of up to 0.3 eV, and an optical one of 0.75 eV. A zero can also be false where the real crystal has a lower symmetry."}, "notes": ["The calculation keeps the crystal's symmetry, so it could miss a gap that needs orbitals or charges to order, or atoms to pair."], "structure": {"cell": {"a": 7.929, "b": 4.59, "c": 7.963, "beta": 109.42}, "sites": [["La", "2m", 0.2528, 0, 0.759], ["La", "2n", 0.2497, 0.5, 0.2417], ["Sn", "1a", 0, 0, 0], ["Bi", "1f", 0, 0.5, 0.5], ["Bi", "1g", 0.5, 0, 0.5], ["Se", "1e", 0.5, 0.5, 0]], "relaxed_in": "r²SCAN+rVV10", "starting_structure": "a calculated one from the Alexandria database"}, "values": {"band_gap_eV": 0.0, "band_gap_with_spin_orbit_eV": 0.0}, "ground_state": {"method": "r²SCAN+rVV10", "program": "dft", "energy_above_hull_meV_per_atom": 27, "band_gap_eV": 0.0, "band_gap_with_spin_orbit_eV": 0.0, "magnetic_order": "none"}, "notes_on_the_results": {"notes": ["When HSE06 is made self-consistent with spin–orbit coupling, there is still no gap."]}, "run_times": {"this_property": ["HSE06 single point with band energies (8 atoms, 54 k-points, bands at 7 k-points): 29 s on 16 vCPUs (AMD EPYC).", "r²SCAN+SOC single point with band energies (8 atoms, 120 k-points, with a search for the band edges over many further k-points): 12 s on 16 vCPUs (AMD EPYC).", "HSE06+SOC single point with band energies (8 atoms, 54 k-points, bands at 2 k-points): 2.4 min on 32 vCPUs (AMD EPYC).", "r²SCAN single point (8 atoms, 32 k-points): 11 s on 4 vCPUs (AMD EPYC).", "r²SCAN single point (8 atoms, 336 k-points): 7 s on 16 vCPUs (AMD EPYC).", "r²SCAN single point with band energies (8 atoms, 168 k-points, bands at 236 k-points): 14 s on 16 vCPUs (AMD EPYC).", "Together these used 92 vCPU-minutes."]}}